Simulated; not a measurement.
{"formula": "K2MgZn2Se4", "space_group": "C2/m", "property": "lattice thermal conductivity", "of": {"temperature_K": 300}, "method": {"name": "the phonons' Boltzmann equation with three-phonon, four-phonon and isotope scattering, and wave-like tunnelling between branches, on forces from r²SCAN+rVV10", "program": "The DFT code, phono3py 4.13 and FourPhonon 1.3, with our own scripts for the force constants", "known_error": "In our test of r²SCAN near 300 K on 7 crystals with such strongly damped phonons, it was typically a factor of 1.4 from the measured value, and mostly too low."}, "notes": ["Mg and Zn are ordered here on sites with like surroundings, over which a real sample may mix them at random. The conductivity is the ordered model's. Scattering by disorder is left out, so the disordered alloy's may be several times lower, above all where it mixes unlike masses.", "The conductivity is a mean over directions, for the perfect lattice as it is at 0 K, whether or not that survives to this temperature.", "The force constants were fitted to the forces in 158 randomly displaced supercells, with Born charges found by perturbation theory with r²SCAN.", "The strongest bonds set the cubic forces' share, which says little of a loosely held atom.", "The carriers' medians are weighted by the heat that each mode carries, and that of the free path needn't be the product of the other two. These medians follow whichever modes still carry the heat, so more scattering can raise them.", "The carriers' speed along a direction is only its part that way, and the figures that name no direction are of the mean.", "Branches are counted from the lowest at each wavevector.", "The phonons' mesh has 1,350 wavevectors, and a listed mode's share of the heat is that of all its equivalent wavevectors together. The modes nearest Γ also stand for the longer waves that the mesh misses, so their shares, and those of the lowest frequencies, depend on the mesh. The four-phonon rates are sampled at random, so the lifetime and share of a mode that is scattered mostly that way can be far off.", "Tunnelling between branches is in the conductivity, and is left out of the shares of the heat and of the medians.", "An element's sites are numbered in the order in which the structure lists them.", "Wavevectors q are in the reciprocal axes of the conventional cell.", "The remaining notes are on the crystal's structure and ground state.", "The gap in r²SCAN+rVV10 is typically 20 to 30% too narrow, by our tests."], "caution": "Some of these results are doubtful; see the notes after them.", "structure": {"cell": {"a": 15.407, "b": 3.964, "c": 7.649, "beta": 108.75}, "sites": [["K", "4i", 0.1236, 0, 0.5439], ["Mg", "2a", 0, 0, 0], ["Zn", "4i", 0.3283, 0, 0.019], ["Se", "4i", 0.2082, 0, 0.1869], ["Se", "4i", 0.4816, 0, 0.2268]], "relaxed_in": "r²SCAN+rVV10", "starting_structure": "a calculated one from the Alexandria database"}, "values": {"conductivity_W_per_m_K": 0.86, "conductivity_by_axis_W_per_m_K": {"a": 0.75, "b": 1.3, "c": 0.58}, "isotopically_pure_conductivity_W_per_m_K": 0.87, "conductivity_in_100_nm_grains_W_per_m_K": 0.77, "conductivity_by_axis_within_one_100_nm_grain_W_per_m_K": {"a": 0.67, "b": 1.1, "c": 0.5}, "frequency_below_which_heat_is_carried_in_100_nm_grains_cm-1": {"50%": 57, "90%": 170}, "percent_of_heat_by_the_lowest_three_branches_in_100_nm_grains": 53, "lattice_thermal_diffusivity_mm2_per_s": 0.53, "isochoric_heat_capacity_MJ_per_m3_K": 1.62, "heat_carriers": {"median_free_path_nm": 4.6, "median_speed_km_per_s": 1.9, "median_lifetime_ps": 2.6, "percent_of_heat_capacity_that_carries_half_the_heat": 1.6}, "heat_carriers_along_the_best_direction": {"median_speed_km_per_s": 1.5, "median_lifetime_ps": 2.1, "percent_of_heat_capacity_that_carries_half_the_heat": 2.0}, "heat_carriers_along_the_worst_direction": {"median_speed_km_per_s": 1.3, "median_lifetime_ps": 5.1, "percent_of_heat_capacity_that_carries_half_the_heat": 0.34}, "frequency_below_which_heat_is_carried_cm-1": {"50%": 45, "90%": 147}, "percent_of_heat_by_frequency_cm-1": {"0 to 25": 24, "25 to 50": 28, "50 to 75": 13, "75 to 100": 12, "100 to 125": 10, "125 to 150": 3, "150 to 175": 1, "175 to 200": 2, "200 to 225": 1, "225 to 250": 2, "over 250": 3}, "percent_of_heat_by_branch": {"1": 17, "2": 24, "3": 18, "4": 5, "5": 3, "6": 3, "7 to 27": 31}, "modes_that_carry_the_most_heat": [{"branch": 3, "at": "q = (0, 1/15, 0)", "equivalent_wavevectors": 2, "frequency_cm-1": 25, "speed_km_per_s": 4.4, "lifetime_ps": 14, "percent_of_heat": 2.5}, {"branch": 2, "at": "q = (0, 1/15, 1/9)", "equivalent_wavevectors": 4, "frequency_cm-1": 19, "speed_km_per_s": 2.4, "lifetime_ps": 26, "percent_of_heat": 2.1}, {"branch": 3, "at": "q = (1/5, 1/15, 0)", "equivalent_wavevectors": 4, "frequency_cm-1": 30, "speed_km_per_s": 4.1, "lifetime_ps": 8.2, "percent_of_heat": 1.9}, {"branch": 2, "at": "q = (1/5, 0, 0)", "equivalent_wavevectors": 2, "frequency_cm-1": 10, "speed_km_per_s": 2.2, "lifetime_ps": 58, "percent_of_heat": 1.9}, {"branch": 2, "at": "q = (0, 1/15, 0)", "equivalent_wavevectors": 2, "frequency_cm-1": 13, "speed_km_per_s": 2.3, "lifetime_ps": 31, "percent_of_heat": 1.5}, {"branch": 3, "at": "q = (1/5, 1/15, −1/9)", "equivalent_wavevectors": 4, "frequency_cm-1": 30, "speed_km_per_s": 3.8, "lifetime_ps": 7.4, "percent_of_heat": 1.4}, {"branch": 3, "at": "q = (0, 0, 1/9)", "equivalent_wavevectors": 2, "frequency_cm-1": 20, "speed_km_per_s": 3.7, "lifetime_ps": 14, "percent_of_heat": 1.4}, {"branch": 3, "at": "q = (0, 1/15, 1/9)", "equivalent_wavevectors": 4, "frequency_cm-1": 30, "speed_km_per_s": 3.9, "lifetime_ps": 6.2, "percent_of_heat": 1.3}], "heat_capacity_weighted_anharmonic_linewidth_percent_of_frequency": 7.9, "that_linewidth_without_four_phonon_scattering_percent": 4.0, "cubic_forces_at_classical_thermal_displacements_percent_of_harmonic": 23, "four_phonon_percent_of_heat_carrying_phonons_scattering": 30, "tunnelling_percent_of_conductivity": 24}, "ground_state": {"method": "r²SCAN+rVV10", "program": "dft", "energy_above_hull_meV_per_atom": 0, "magnetic_order": "none"}, "notes_on_the_results": {"notes": ["The conductivity would be 48% higher without four-phonon scattering, and unchanged in the relaxation-time approximation.", "Our own correction for the longest sound waves, which phono3py's mesh samples poorly, gives 8% of the conductivity.", "The grains' walls are taken to scatter every phonon. The conductivity in grains includes 0.21 W/(m K) of tunnelling, which was calculated again with the walls' scattering added to the modes' widths. The values by axis within one grain include tunnelling.", "Tunnelling isn't calculated again for the mean values without four-phonon scattering and with one isotope of each element, but is held at 0.21 W/(m K).", "By the fitted force constants, the lowest optical mode at Γ is 53 cm⁻¹, with 41% of its kinetic energy on Mg, 27% on Zn and 25% on Se (18% on Se2); and the lowest mode of the waves that double the cell, at q = (0, 0, 1/2), is 32 cm⁻¹, moving the atoms mostly along b, with 58% of its kinetic energy on Se (39% on Se1 and 19% on Se2) and 34% on Zn. Under 40 cm⁻¹ the fit can be off by tens of cm⁻¹, and can hide a weak instability. A mode can be low because its atoms are heavy, so these shares needn't show which atom is held most loosely.", "At 300 K its phonons are strongly damped. Heat then also shifts their frequencies, which is left out, and can change the value by a third or more.", "A separate calculation of its harmonic spectrum, by frozen waves, found no imaginary mode at its own wavevectors."]}, "run_times": {"this_property": ["Drawing of randomly displaced supercells: 1 s on 4 vCPUs (AMD EPYC).", "r²SCAN+rVV10 single point, 126 runs: from 8 s (45 atoms, 4 k-points) to 45 s (45 atoms, 18 k-points) on 16 vCPUs (Intel Xeon), summing to 39 min.", "r²SCAN+rVV10 single point, 36 runs (27 atoms): from 26 s (2×2×2 k-mesh) to 35 s (10 k-points) on 4 vCPUs (Intel Xeon), summing to 18 min.", "r²SCAN DFPT permittivity and Born charges with their ground state (9 atoms, 80 k-points, further k-points of its own for the field's response): 42 s on 16 vCPUs (Intel Xeon).", "phono3py and FourPhonon, phonon Boltzmann transport with three-phonon scattering and randomly sampled four-phonon processes, after a fit of force constants to given forces (9 atoms, 1,350 three-phonon q-points): 5.6 min on 16 vCPUs (Intel Xeon).", "Together these used 13 vCPU-hours."]}}